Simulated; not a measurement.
{"formula": "MgFeTi4O10", "space_group": "Amm2", "property": "refractive index and optical absorption", "method": {"name": "r²SCAN+U by independent particles, moved to HSE06's gap, without excitons, local fields, phonons or spin–orbit coupling", "program": "dft", "known_error": "We have no test on magnets, and in our tests on 54 other crystals with direct gaps over 1.2 eV, it missed the refractive index measured below the gap by 3% on average."}, "notes": ["Those differ slightly, which adds to the error of any difference between the runs, and can by itself fail a check.", "In a magnet one shift for all transitions is crude, and those within an ion's own shell, which colour many such crystals, are missing.", "The onsets share the error of HSE06's gap. In our tests on 44 magnetic insulators of 3d metals, HSE06 missed the measured gap, mostly an edge of absorption, by 0.7 eV on average, and was usually too wide.", "The remaining notes are on the crystal's structure and ground state.", "In our tests on oxides, the gap in r²SCAN with a U missed measured ones by 0.5 eV on average, and was about as often too wide as too narrow.", "r²SCAN+U can choose the wrong magnetic order, or give one to a crystal that really has none."], "caution": "Some of these results are doubtful; see the notes after them.", "structure": {"cell": {"a": 10.076, "b": 3.738, "c": 9.78}, "sites": [["Mg", "2a", 0, 0, 0], ["Fe", "2b", 0.5, 0, 0.3873], ["Ti", "4c", 0.1814, 0, 0.3276], ["Ti", "4c", 0.3149, 0, 0.0607], ["O", "2a", 0, 0, 0.4122], ["O", "2b", 0.5, 0, 0.9891], ["O", "4c", 0.1363, 0, 0.1487], ["O", "4c", 0.1868, 0, 0.8817], ["O", "4c", 0.3074, 0, 0.5085], ["O", "4c", 0.3605, 0, 0.241]], "relaxed_in": "r²SCAN+U (U = 2.5 eV on Fe and 1.4 eV on Ti)", "starting_structure": "a calculated one from the Materials Project"}, "values": {"refractive_index_at_long_wavelengths": 2.21, "electronic_permittivity": 4.87, "refractive_index_at_589_nm": 2.34, "refractive_index_at_589_nm_by_polarisation": {"along a": 2.29, "along b": 2.31, "along c": 2.42}, "birefringence_at_long_wavelengths": 0.102, "birefringence_at_589_nm": 0.124, "abbe_number": null, "onset_of_direct_absorption_at_1_per_μm_eV": 2.02, "onset_above_band_gap_eV": 0.05, "onset_of_direct_absorption_at_10_per_μm_eV": 4.03, "direct_absorption_at_589_nm_per_μm": 1.3, "efficiency_of_an_ideal_solar_cell_0.5_μm_thick_by_direct_absorption_percent": 18.3}, "ground_state": {"method": "r²SCAN+U", "program": "dft", "energy_above_hull_meV_per_atom": 1, "magnetic_order": "antiferromagnetic"}, "notes_on_the_results": {"notes": ["Every transition is moved up by 0.49 eV, which makes the least direct gap 1.98 eV, as in HSE06. That is also its band gap, to within 0.02 eV.", "The transition across r²SCAN+U's least direct gap is weak: its Kane energy 2|p|²/m is 0.02 eV, as a mean over polarisations (0.00 along a, 0.00 along b and 0.05 along c). The first transition at that point whose mean Kane energy is 1 eV or more lies 2.31 eV higher.", "Some polarisation reaches 1 per μm at 1.99 eV, and at 2.17 eV all of them do, a spread of 0.18 eV. By axis, it is first reached at 2.04 eV along a, 2.17 eV along b and 1.99 eV along c. In between, the strongest absorption falls back to 2.0 per μm, at 2.10 eV.", "Up to 9 eV, the mean ε₂, smoothed, has peaks of 0.68 at 2.7 eV, 6.5 at 5.4 eV and 6.1 at 8.2 eV.", "Light of 589 nm lies above the direct gap, so the index there is the real part of a complex one, which we haven't tested and which can change fast with the wavelength. The mean index rises by 0.1080 from 656 to 486 nm, for an Abbe number of 12.4, which doesn't count, since the crystal absorbs at or near those wavelengths.", "Sunlight (AM1.5G) offers 15.2 mA/cm² above the band gap of 1.97 eV, of which a film 500 nm thick on a mirror, with no reflection at its front, absorbs 11.9. With only the radiative loss of a perfect absorber with that gap, a film's efficiency would be 18.3%.", "The order of its spins splits polarisations that the given structure makes alike, so the spread of the onsets is unsure, and the birefringence may owe something to that order."]}, "run_times": {"this_property": ["HSE06 single point with band energies (32 atoms, 24 k-points, bands at 3 k-points, spin-polarised): 3.0 min on 16 vCPUs (Intel Xeon).", "PBEsol+U single point, 2 runs (32 atoms, 6 k-points, spin-polarised): 9 to 12 s each on 4 vCPUs.", "PBEsol+U search for the lowest filling of the orbitals (32 atoms, 6 k-points, spin-polarised, light settings): 68 s on 4 vCPUs (Intel Xeon 6975P-C).", "HSE06 single point with band energies (32 atoms, 24 k-points, bands at 3 k-points, spin-polarised): 8.2 min on 16 vCPUs (AMD EPYC).", "r²SCAN+U single point with independent-particle optics, 2 runs (32 atoms, 120 k-points, spin-polarised): 78 s (1 k-point for the optics, 90 empty bands) and 55 min (135 empty bands) on 16 vCPUs (AMD EPYC).", "Together these used 18 vCPU-hours."]}}